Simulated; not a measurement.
{"formula": "AgBiS2", "space_group": "R-3m", "property": "point defect", "of": {"defect": "Sr on Ag's site"}, "method": {"name": "HSE06 supercell at one k-point, with the atoms held where r²SCAN left them after a search in PBEsol, and corrected for its size", "program": "VASP 6.6.1, with our DFT code for the band gap and the permittivities, and pydefect 0.10.1 for the correction"}, "notes": ["Charges from +1 to −1 were calculated, in a supercell of 48 atoms whose images lie 10.5 Å apart. There, at one mean-value k-point, away from Γ, VASP relaxed nine defect structures with PBEsol, and then, with r²SCAN, the best at each charge that the defect held. A relaxation stops, often at its first step in the second functional, once it is predicted to gain under 4 meV more in the first or 8 meV in the second, and that gain is counted. One that runs out of steps may have up to 50 meV left. The size correction (after Kumagai and Oba) uses a static permittivity of 34 to 116 by axis.", "Only the nearest neighbours are listed, so longer bonds may be left out.", "A shallow level's depth isn't the hybrid's own, since the model takes its mass and permittivity from the study in r²SCAN.", "The remaining notes are on the crystal's structure and ground state.", "A measured crystal that otherwise matches it is reported with a distortion to a lower symmetry, which the calculated one lacks.", "A real form can lie above another if it is made at high pressure or temperature. DFT can also misrank two forms, as r²SCAN puts rutile above anatase, and hcp Co above bcc.", "r²SCAN puts Cu's and Ag's filled d levels too high, so such a compound's gap is typically 0.6 to 1.1 eV too narrow, and can close.", "With spin–orbit coupling a gap in r²SCAN is usually too narrow, so it needn't be nearer the real one than the gap without."], "caution": "Some of these results are doubtful; see the notes after them.", "structure": {"cell": {"a": 4.027, "c": 19.014}, "sites": [["Ag", "3a", 0, 0, 0], ["Bi", "3b", 0, 0, 0.5], ["S", "6c", 0, 0, 0.2524]], "relaxed_in": "r²SCAN", "starting_structure": "a measured one from the Crystallography Open Database"}, "values": {"host_band_gap_eV": 1.11, "stable_charges": [1, 0], "further_charges_may_be_stable": true, "transition_levels": [{"charges": "+1/0", "above_valence_band_eV": 1.11, "below_conduction_band_eV": 0.0, "kind": "shallow donor"}]}, "ground_state": {"method": "r²SCAN", "program": "our DFT code", "energy_above_hull_meV_per_atom": 10, "magnetic_order": "none"}, "notes_on_the_results": {"notes": ["VASP then ran HSE06 on two of the defect's structures and on the perfect cell, with the atoms held. Those are the states that were stable in r²SCAN or might become so, and the hybrid hasn't tested any other charge. The valence-band top is the perfect cell's highest level, moved by r²SCAN's step from its k-point to the true top, and the gap of 1.1 eV is HSE06's by our DFT code. These values leave out spin–orbit coupling, which narrows the ground state's gap by 0.42 eV.", "As the Fermi level rises through the gap, the defect's charge goes from +1 to 0. (+1/0) is shallow: no deeper state of its electron was found, and a hydrogen-like model with a calculated band mass of 0.27 free-electron masses binds it by under 0.01 eV. No negative state was found to be stable in the gap.", "Counting from the valence-band top, the study from r²SCAN's energies, in the same gap, has (+1/0) shallow, under 0.01 eV from the conduction-band bottom by a hydrogen-like model.", "At a charge of +1, it has 6 S at 2.91 to 2.93 Å, where Ag had 6 S at 2.79 Å.", "In HSE06 some of the charge is in a band at a charge of 0, so that state is left out.", "At a charge of −1 the extra electrons spread widely from each of the search's usual starting structures that settled in PBEsol, whose conduction band lies too low. So three distorted starting structures were relaxed again at a k-point where that band lies 0.65 eV higher. The lowest structure that kept those electrons localised wasn't the best at that charge back at the usual k-point. A DX centre isn't ruled out.", "These further numbers aren't settled. A state at a charge of 0 isn't counted, since some of the charge is in a band. If it is counted, then by HSE06's own states, at +1 and 0, (+1/0) lies 0.01 eV inside the conduction band. The energy of so spread an electron depends on the cell. At its one k-point, the perfect crystal's lowest empty level lies 0.22 eV above the conduction-band bottom, and the electron gains up to 0.12 eV by exchange with itself.", "The remaining notes are on the crystal's structure and ground state.", "The crystal's relaxation began in space group P-3m1 with 12 atoms in the primitive cell, and ended within 0.03 Å of the higher symmetry of space group R-3m.", "The crystal lies 10 meV per atom above another structure of this formula, one from our own calculations in space group P3_121."], "on_the_method": {"known_error": "Twenty donors' levels were 0.13 eV from measured ones on average, but the eight deeper than 0.1 eV were 0.3 off and the worst 1.2."}}, "run_times": {"this_property": ["Our DFT code, r²SCAN single point (4 atoms, 108 k-points): 5 s on 4 vCPUs (AMD EPYC).", "Our DFT code, HSE06 single point with band energies (4 atoms, 196 k-points, bands at 6 k-points): 70 s on 16 vCPUs (AMD EPYC).", "Our DFT code, HSE06 single point (4 atoms, 196 k-points): 15 s on 16 vCPUs (AMD EPYC).", "Our DFT code, r²SCAN single point with band energies (4 atoms, 196 k-points, bands at 4 k-points): 6 s on 4 vCPUs (AMD EPYC).", "Our DFT code, r²SCAN DFPT Γ-point phonons, permittivity and Born charges with their ground state (4 atoms, 196 k-points, 784-point k-mesh for the density and further k-points of its own for the field's response): 71 s on 4 vCPUs (AMD EPYC).", "Our DFT code, r²SCAN DFPT Γ-point phonons with their ground state (4 atoms, 864 k-points): 16 s on 16 vCPUs (AMD EPYC).", "pydefect, finite-size charge corrections, 10 runs: 2 s each on 4 vCPUs, summing to 20 s.", "Its runs, timed or not, include those on the perfect crystal, and the semilocal search for the defect's structures."]}}